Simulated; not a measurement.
{"formula": "La3Se2S", "space_group": "I4/mmm", "property": "optical response and colour of a metal", "method": {"name": "r²SCAN+rVV10", "program": "dft", "known_error": "In our tests on 21 metals, its reflectance near 633 nm missed the measured one by 4 percentage points in the median, but by 19 to 28 in copper, TiN and AuAl₂, and in an earlier test by 38 in VN."}, "notes": ["The spectrum is that of independent particles, without local fields or spin–orbit coupling. The free electrons' damping isn't calculated, but taken as 0.1 eV. The transitions between bands are smeared by 0.1 eV, and their lifetimes, which would smooth peaks and dips, are left out.", "A reflectance is a flat surface's at normal incidence, and the colour is that of its mirror reflection in daylight. They and ε are means over polarisations. The film is free-standing and has that mean ε, and the sunlight is AM1.5G. The sphere is far smaller than the wavelength, and a value for a range is a mean over photon energy. The dip is the lowest clear local minimum from 390 to 750 nm, and its place is only rough.", "r²SCAN+rVV10 misplaces the f levels of La, so the transitions from or to them are unreliable.", "The lowest plasmon is taken as the first energy at which ε₁ rises through zero with an ε₂ under 2, or under 5 if that zero is sharp. The strongest peak of energy loss can lie far higher. Over 8 eV ε₁ often grazes zero, so the plasmon can be many eV wide, and another zero could have counted. Its energy hasn't been tested against measurement."], "caution": "The crystal's structure or ground state is in some doubt; see the notes after the results.", "values": {"unscreened_plasma_energy_of_free_electrons_eV": 5.08, "least_unscreened_plasma_energy_over_polarisations_eV": 4.63, "polarisation_of_plasmon_and_onset": "across c", "lowest_plasmon_eV": 11.59, "interband_onset_eV": null, "reflectance_percent": {"450 nm": 20, "550 nm": 19, "633 nm": 48, "650 nm": 55}, "permittivity_at_633_nm": {"ε1": -2.0, "ε2": 2.2}, "dip_in_reflectance": {"wavelength_nm": 550, "reflectance_percent": 19}, "interband_ε2": {"0.5 eV": 17, "0.75 eV": 7.7, "1 eV": 4.1, "1.25 eV": 2.6, "1.5 eV": 2.3, "2 eV": 1.9, "3 eV": 1.8, "5 eV": 6.1}, "plasmonic_quality_−ε1/ε2_at_633_nm": 0.89, "colour_CIELAB": {"L*": 58, "a*": 16, "b*": 10, "C*": 19}, "sunlight_absorbed_by_an_opaque_piece_percent": 41, "daylight_through_a_10_nm_film_percent": 73, "width_of_hyperbolic_range_eV": 0.0, "absorption_of_a_small_sphere_in_water_um2_per_um3": {"400 to 700 nm": 40, "700 to 1350 nm": 15}, "mean_interband_ε2_from_800_to_2500_nm": 5.6}, "structure": {"cell": {"a": 4.252, "c": 18.021}, "sites": [["La", "2a", 0, 0, 0], ["La", "4e", 0, 0, 0.3383], ["Se", "4e", 0, 0, 0.1683], ["S", "2b", 0, 0, 0.5]], "relaxed_in": "r²SCAN+rVV10", "starting_structure": "a calculated one from the Alexandria database"}, "ground_state": {"method": "r²SCAN+rVV10", "program": "dft", "energy_above_hull_meV_per_atom": 12, "magnetic_order": "none"}, "notes_on_the_results": {"notes": ["The free electrons' plasma energy is 5.08 eV (5.3 across c and 4.6 along c). The plasmon is given for light polarised across c, where the crystal conducts best. That polarisation's ε₁ first rises through zero at 2.17 eV, but with an ε₂ of 2.6 that is too damped to count as a plasmon. With such a loss a zero counts only if its width is under a fifth of its energy, and this one's width is 0.61 eV. The lowest zero that is sharp, or has little loss, is the plasmon at 11.59 eV.", "Up to 8 eV, the mean ε₂ of the transitions between bands has local peaks of 3.8 at 2.5 eV and 9.1 at 5.9 eV. For light polarised across c, the ε₂ of the transitions between bands is already over 1 at 0.3 eV, the lowest energy that is looked at, so no onset is given. A clear window, in which it stays under 1 just above the plasmon, is looked for only where the plasmon lies under 5 eV.", "At 633 nm, depending on the polarisation, it reflects 47% across c and 49% along c, a contrast of 2 points.", "Between 0.5 and 5 eV, a small sphere of it in water absorbs with its most prominent peak at 1.85 eV, where its cross-section for each volume is 84 μm² per μm³ and ε is −3.2 + 2.3i for the polarisation that absorbs most. The sphere's plasmon needs ε₁ near −3.5 and a small ε₂.", "The remaining notes are on the crystal's structure and ground state.", "Another structure of this formula, one from OQMD in space group P-3m1, lies 9 meV per atom below the crystal."]}, "run_times": {"this_property": ["r²SCAN+rVV10 single point with independent-particle optics (6 atoms, 400 k-points, 200-point k-mesh for the optics, 118 bands, k·p interpolation between the k-points): 63 s on 4 vCPUs (Intel Xeon)."]}}